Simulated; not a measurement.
{"formula": "GdAg2", "space_group": "I4/mmm", "property": "relaxed structure and ground state", "method": {"name": "r²SCAN+D4", "program": "dft", "in_general": "The crystal is relaxed with density functional theory in a plane-wave PAW code, using r²SCAN+D4, with spin. That is r²SCAN, a meta-GGA functional, with the D4 correction for dispersion forces. DFT starts from a learned potential's guess (PET-MAD or PET-OMat) where that lies near the starting structure, and from the starting structure too where the guess goes far. A few collinear magnetic orders are tried wherever a moment survives, and the relaxation keeps the starting symmetry unless such an order lowers it. All this is at 0 K, for perfectly ordered crystals, without zero-point energy, spin–orbit coupling or a Hubbard U. D4 adds an attraction between pairs of atoms, whose strength goes by their elements, their numbers of neighbours and their estimated charges, and a term for triples. For many elements the pairs' strength can change abruptly with the number of neighbours, which put steps of up to 40 meV per atom in the energies of their measured crystals as we scaled the cells. Such steps turned up with Be, Na, Mg, K, Ca, Cr, Mn, Fe, Co, Ni, Rb, Sr, Tc, Ru, Pd, In, Sn, Cs, Ba, Eu, Re, Os, Tl and Pb, though seldom with some of them. Smaller ones, of up to about 7 meV per atom, also turned up with some of the other elements, most often Mo and W."}, "structure": {"cell": {"a": 3.727, "c": 9.274}, "sites": [["Gd", "2a", 0, 0, 0], ["Ag", "4e", 0, 0, 0.3277]], "relaxed_in": "r²SCAN+D4", "starting_structure": "a measured one from the Crystallography Open Database", "before_relaxation": {"space_group": "I4/mmm", "cell": {"a": 3.743, "c": 9.352}, "sites": [["Gd", "2a", 0, 0, 0], ["Ag", "4e", 0, 0, 0.327]]}}, "values": {"volume_Å3_per_atom": 21.47, "density_g_per_cm3": 9.61, "formation_energy_eV_per_atom": -0.242, "band_gap_eV": 0.0, "magnetic_order": "antiferromagnetic", "net_spin_moment_μB_per_formula_unit": 0.0, "largest_atomic_spin_moment_μB": 7.14}, "measured": ["Measured at an unlisted temperature: a = 3.743 Å and c = 9.352 Å (Gignoux et al., Journal of Magnetism and Magnetic Materials, 1991; COD 1509804). The relaxed volume is 1.7% smaller. In the measured cell, the relaxed fractional coordinates put every atom within 0.01 Å of its measured place."], "notes_on_the_results": {"notes": ["Relaxed GdAg₂: space group I4/mmm, 3 atoms in the primitive cell, 21.47 Å³ per atom, 9.61 g/cm³", "Neighbours: Gd has 10 Ag (2 at 3.04 and 8 at 3.08 Å) and 4 Gd at 3.73 Å. Ag has 5 Ag (4 at 3.00 and 1 at 3.20 Å) and 5 Gd (1 at 3.04 and 4 at 3.08 Å).", "Formation energy: −0.242 eV per atom, from ferromagnetic hcp Gd (space group P6_3/mmc) and fcc Ag (space group Fm-3m).", "Magnetism: antiferromagnetic, with no net moment. Spins are opposed in all of the Gd–Gd pairs at 3.73 Å and in none at 5.27 Å. The spins form alternating (110) layers, 2.6 Å apart. The moments within atomic spheres, whose radii are about 0.4 of each atom's shortest bond and so grow with it, are Gd ±7.14 μB.", "This is the lowest state found from four collinear starts. On the structure relaxed from parallel spins, rougher runs with fewer k-points give the states these energies in meV per Gd, by the share of Gd–Gd pairs that are opposed: this order (all at 3.72 Å and half at 5.35 Å), −17.2; half at 3.72 Å and half at 5.35 Å, −8.9; none at 3.72 Å and all at 5.35 Å, −5.6; parallel, 0. With each relaxed and with the full k-points, this state lies 14.2 meV per Gd below parallel spins.", "Band gap (r²SCAN+D4): none, so it is a metal. The density of states at the Fermi level, averaged over about 0.1 eV, is 0.36 per eV per atom."]}, "run_times": {"this_calculation": ["r²SCAN+D4 single point, 6 runs (spin-polarised): from 5 s (3 atoms, 147 k-points) to 14 s (6 atoms, 256 k-points, light settings) on 4 vCPUs (AMD EPYC), summing to 54 s.", "r²SCAN+D4 single point (6 atoms, 1,944 k-points, spin-polarised): 19 s on 16 vCPUs (Intel Xeon).", "r²SCAN+D4 relaxation (3 atoms, 576 k-points, spin-polarised, 5 steps): 8 s on 4 vCPUs (AMD EPYC).", "r²SCAN+D4 relaxation, 2 runs (spin-polarised, 4 steps): 12 s (3 atoms, 3,888 k-points) and 18 s (6 atoms, 1,944 k-points) on 16 vCPUs (AMD EPYC).", "r²SCAN+D4 single point with band energies (6 atoms, 1,944 k-points, bands at 268 k-points, spin-polarised): 19 s on 16 vCPUs (AMD EPYC).", "Together these used 22 vCPU-minutes."]}}